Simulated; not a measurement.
{"material": "amorphous SiO₂/largely crystalline HfO₂ with an oxide layer of 75% Ti and 25% Ho", "family": "dipole layers between amorphous silica and largely crystalline hafnia", "design": {"dopant": "Ho", "codopant": "Ti", "share": 75}, "added_cations_1e14_per_cm2": {"Ho": 1.81, "Ti": 5.44}, "method": "Learned potentials made this structure. NEP89 quenched the two films, and PET-MAD relaxed them, and then, with every mass set to 25 u, melted the middle of the stack at 5000 K, held it at 3200 K for 4.5 ps, cooled it to 1400 K in 9 ps and then to 100 K, and relaxed it. r²SCAN in our DFT code at 500 eV (PAW, Γ point, dipole correction) then relaxed it for up to 12 steps, towards 0.12 eV/Å. Atoms tagged 0 stayed where the potentials put them, and those tagged 2 moved as one body. The undoped stacks' and crystalline oxides' values were calculated beforehand in our DFT code, with the same PAW files. A threshold shift is the vacuum step of a blank, which is the same stack with a layer of HfO₂, less this stack's. The learned potential is poor for open 4f shells, so it melted Y in place of Ho, and only the DFT relaxation tells the two apart. There Ho is trivalent, with its 4f electrons held in the core, so their levels are left out of the gap.", "check_against_measurements": "This method missed its check: for six elements, differences between mean shifts were 0.32 V off, where 0.25 was allowed and predicting no change gives 0.44. That supports a large change's direction, and not its size. The other quantities are unchecked. No measured shift was compared for Ho. Measured with Ti alone, in other stacks: about +0.25 V for 1 nm of its oxide (Maeng et al., Applied Physics Letters 96, 082905, 2010).", "limits": "There is no silicon channel, gate metal or fixed charge, and the layer was put at the interface by hand. The potentials have no explicit long-range electrostatics. PET-MAD's energies favour large dipoles more than r²SCAN's do, so it probably exaggerates differences between layers. The slab's free faces can set its gap. The melt's height is fixed by an assumed volume for each oxide, which the added thickness mostly repeats.", "note": "This is one small glass. Its step scatters from glass to glass by 0.6 to 1.2 V, depending on the layer, so only the mean of many is a prediction. A state's shares are as our DFT code divides it among the atoms, and another division would give other shares.", "caution": "Some of these results are doubtful; see the notes after them.", "zero_of_the_shifts": "The blank only adds HfO₂ to HfO₂, which should shift nothing, yet its vacuum step lies 0.26 ± 0.05 V from that of the stack with no layer, for an unknown cause. So the zero of these shifts is unsure by about that much, and those from the blank were mostly more negative than the measured ones. This layer's mean shift is negative from the blank and positive from the stack with no layer, so the calculation doesn't show which way it moves a threshold.", "threshold_shift_of_all_cells_V": {"mean": -0.212, "standard_error": 0.063, "cells": 127, "mean_from_the_stack_with_no_layer": 0.057}, "r2SCAN": {"vacuum_step_hafnia_less_silica_eV": -1.305, "slab_gap_eV": 2.579, "highest_filled_state_shares": {"Si": 0.0, "O": 0.95, "Hf": 0.05, "Ti": 0.0, "Ho": 0.0}, "lowest_empty_state_shares": {"Si": 0.0, "O": 0.22, "Hf": 0.02, "Ti": 0.75, "Ho": 0.0}, "threshold_shift_V": -0.223, "largest_force_left_eV_per_angstrom": 0.059, "dopants": {"Ho": {"effective_coordination_number": 5.53, "oxygen_bond_angstrom": 2.275, "share_of_its_oxygens_on_Si": 0.75, "share_of_its_oxygens_on_Hf": 0.33}, "Ti": {"effective_coordination_number": 4.13, "oxygen_bond_angstrom": 1.858, "share_of_its_oxygens_on_Si": 0.54, "share_of_its_oxygens_on_Hf": 0.42}}, "Si_O_Si_bridges": 40, "oxygens_on_one_Si": 17, "O_O_bonds": 0}, "structure_from_the_learned_potentials": {"cell_angstrom": [10.5, 10.5, 29.0], "elements": "Si O O O O O O O O O Si O Si O O Si Si Si O O O O Si O O O O O Si O O Si O O O Si Si O O O O O O O O Si O Si O O Si Si Si O Si Si Si Si O O Si O O Si O O O Si O O Si O O O Hf Hf Hf O O Hf Hf O O O O Hf O O O Hf O O Hf O O O Hf O O Hf Hf Hf O Hf O O O O Hf O Hf O O O Hf Hf O O O O Hf O Hf O Hf O O O O Hf O O O O O O O Hf O O O O Hf Hf O O O Ti O O O O O Ti O O Ti Ti O O O O Ti Ti O Ho Ho", "tags": "10111111100010110000100100100100111111000100100010111111100011001100011121121111111122221112121212122121122122222111212221212212122211211121122211111111111111111111111", "positions_angstrom": [[8.879, 4.022, 13.298], [1.604, 3.578, 8.628], [8.973, 1.648, 9.706], [0.814, 2.286, 10.684], [6.749, 6.288, 17.012], [8.21, 9.649, 9.778], [7.216, 0.324, 12.272], [8.226, 5.138, 12.093], [5.077, 0.128, 10.789], [5.848, 6.997, 8.991], [1.526, 3.075, 7.095], [8.261, 9.441, 5.364], [10.105, 6.38, 14.777], [1.726, 1.472, 7.03], [2.013, 7.781, 12.137], [0.552, 7.836, 11.376], [8.939, 3.014, 6.01], [4.393, 4.19, 7.037], [9.164, 0.213, 7.487], [5.529, 4.785, 5.979], [3.176, 1.565, 9.501], [5.599, 0.946, 6.193], [9.341, 0.075, 5.87], [9.564, 4.248, 10.003], [7.541, 5.536, 7.548], [2.897, 3.779, 6.432], [2.844, 5.542, 13.303], [0.413, 10.182, 5.608], [8.28, 0.438, 8.808], [10.095, 9.031, 11.912], [4.138, 5.215, 8.27], [7.196, 8.347, 5.996], [3.799, 6.354, 10.724], [1.054, 2.507, 15.995], [0.868, 7.923, 9.791], [9.751, 2.733, 10.607], [2.107, 8.598, 9.044], [5.258, 4.719, 12.724], [1.435, 9.415, 7.848], [3.192, 10.084, 5.959], [8.231, 4.339, 5.307], [7.588, 4.396, 14.367], [5.116, 2.912, 7.733], [6.744, 0.899, 8.522], [8.35, 6.597, 9.758], [7.1, 5.345, 5.989], [7.702, 2.66, 7.034], [7.386, 6.855, 8.492], [2.828, 9.583, 10.104], [7.171, 6.848, 5.308], [2.184, 2.777, 9.953], [4.285, 6.537, 9.169], [2.292, 1.84, 15.092], [9.24, 2.876, 12.148], [3.952, 0.151, 9.643], [9.119, 5.602, 10.774], [5.6, 0.533, 12.285], [1.708, 10.411, 6.591], [7.702, 8.119, 7.526], [9.097, 1.572, 5.218], [3.253, 6.709, 12.234], [4.547, 7.512, 12.871], [4.488, 10.1, 8.188], [6.295, 1.896, 7.331], [3.226, 7.567, 8.495], [0.395, 5.864, 16.117], [5.653, 8.899, 6.014], [4.717, 10.113, 6.579], [10.487, 3.394, 6.521], [3.055, 3.635, 11.008], [4.76, 8.594, 14.1], [5.014, 10.049, 13.468], [4.709, 5.905, 23.781], [3.626, 2.684, 19.072], [5.136, 5.658, 18.125], [6.148, 9.408, 22.255], [10.486, 2.55, 18.253], [6.21, 5.524, 19.85], [0.935, 0.727, 18.158], [7.577, 0.844, 19.759], [2.646, 7.516, 19.67], [9.102, 1.842, 16.823], [3.845, 0.407, 18.108], [9.173, 7.705, 17.516], [2.267, 5.907, 23.73], [0.898, 2.407, 22.249], [9.96, 9.407, 23.781], [5.033, 0.658, 21.963], [6.016, 7.882, 14.845], [4.771, 2.22, 17.468], [8.752, 10.347, 18.339], [10.282, 7.657, 21.967], [7.781, 3.465, 16.167], [5.034, 7.656, 21.968], [0.523, 7.633, 14.27], [10.283, 4.158, 21.965], [0.028, 9.29, 18.162], [2.267, 2.408, 23.723], [6.39, 9.62, 20.094], [8.814, 4.156, 23.358], [6.151, 2.407, 22.26], [7.682, 4.194, 19.596], [9.96, 5.906, 23.781], [5.159, 9.46, 18.562], [1.009, 9.482, 20.009], [5.033, 4.156, 21.967], [2.309, 0.655, 21.768], [4.42, 7.609, 18.166], [0.899, 5.908, 22.255], [2.268, 9.411, 23.728], [3.561, 4.155, 23.356], [7.518, 2.41, 23.737], [7.561, 4.152, 21.774], [6.47, 2.467, 20.202], [2.394, 4.156, 19.728], [10.319, 5.956, 18.292], [7.561, 0.662, 21.774], [8.973, 2.405, 19.544], [7.56, 7.657, 21.773], [4.708, 9.406, 23.779], [3.561, 0.655, 23.353], [9.049, 5.61, 19.715], [6.148, 5.906, 22.257], [3.631, 5.71, 19.564], [3.562, 7.655, 23.357], [7.518, 9.41, 23.728], [3.569, 9.33, 19.937], [2.311, 4.158, 21.769], [6.714, 9.225, 16.954], [8.813, 7.656, 23.357], [9.962, 2.406, 23.778], [10.282, 0.656, 21.963], [7.392, 7.978, 12.054], [1.108, 4.248, 18.164], [4.709, 2.404, 23.782], [1.196, 2.394, 20.086], [9.05, 4.256, 17.556], [2.42, 0.593, 19.596], [7.518, 5.908, 23.73], [6.292, 0.881, 18.152], [10.126, 5.015, 13.853], [2.311, 7.656, 21.773], [0.898, 9.407, 22.253], [8.814, 0.656, 23.358], [1.378, 0.594, 14.439], [4.966, 1.996, 12.59], [3.636, 1.645, 15.921], [7.6, 7.646, 16.364], [8.868, 10.404, 15.313], [6.671, 1.78, 15.925], [1.212, 7.565, 18.27], [1.167, 5.91, 20.13], [2.65, 3.035, 14.039], [3.98, 3.567, 12.592], [3.921, 4.541, 16.858], [6.37, 3.749, 17.726], [1.534, 9.076, 14.766], [10.036, 1.332, 15.209], [0.906, 9.343, 16.343], [10.343, 6.383, 11.468], [3.316, 8.669, 14.902], [9.209, 2.7, 14.492], [8.242, 9.403, 11.594], [7.652, 0.36, 16.686], [8.561, 6.906, 14.889], [6.659, 6.323, 13.263], [2.259, 4.803, 15.38]]}, "structure_after_r2SCAN": {"cell_angstrom": [10.5, 10.5, 29.0], "elements": "Si O O O O O O O O O Si O Si O O Si Si Si O O O O Si O O O O O Si O O Si O O O Si Si O O O O O O O O Si O Si O O Si Si Si O Si Si Si Si O O Si O O Si O O O Si O O Si O O O Hf Hf Hf O O Hf Hf O O O O Hf O O O Hf O O Hf O O O Hf O O Hf Hf Hf O Hf O O O O Hf O Hf O O O Hf Hf O O O O Hf O Hf O Hf O O O O Hf O O O O O O O Hf O O O O Hf Hf O O O Ti O O O O O Ti O O Ti Ti O O O O Ti Ti O Ho Ho", "tags": "10111111100010110000100100100100111111000100100010111111100011001100011121121111111122221112121212122121122122222111212221212212122211211121122211111111111111111111111", "positions_angstrom": [[8.828, 3.908, 13.142], [1.604, 3.578, 8.628], [9.004, 1.677, 9.592], [0.831, 2.252, 10.66], [6.724, 6.028, 16.756], [8.252, 9.661, 9.792], [7.246, 0.294, 12.261], [8.221, 5.084, 11.966], [5.099, 0.094, 10.769], [5.848, 6.997, 8.991], [1.526, 3.075, 7.095], [8.261, 9.441, 5.364], [10.069, 6.203, 14.594], [1.726, 1.472, 7.03], [2.045, 7.756, 12.127], [0.58, 7.81, 11.362], [8.939, 3.014, 6.01], [4.393, 4.19, 7.037], [9.164, 0.213, 7.487], [5.529, 4.785, 5.979], [3.174, 1.53, 9.483], [5.599, 0.946, 6.193], [9.341, 0.075, 5.87], [9.654, 4.258, 9.931], [7.541, 5.536, 7.548], [2.897, 3.779, 6.432], [2.85, 5.457, 13.229], [0.413, 10.182, 5.608], [8.28, 0.438, 8.808], [10.159, 9.02, 11.924], [4.138, 5.215, 8.27], [7.196, 8.347, 5.996], [3.737, 6.311, 10.649], [1.015, 2.325, 15.735], [0.899, 7.879, 9.778], [9.783, 2.729, 10.503], [2.12, 8.591, 9.029], [5.265, 4.698, 12.552], [1.435, 9.415, 7.848], [3.192, 10.084, 5.959], [8.231, 4.339, 5.307], [7.54, 4.269, 14.187], [5.116, 2.912, 7.733], [6.744, 0.899, 8.522], [8.39, 6.604, 9.722], [7.1, 5.345, 5.989], [7.702, 2.66, 7.034], [7.386, 6.855, 8.492], [2.837, 9.557, 10.109], [7.171, 6.848, 5.308], [2.193, 2.745, 9.92], [4.28, 6.546, 9.131], [2.25, 1.664, 14.823], [9.159, 2.788, 11.991], [3.959, 0.126, 9.64], [9.159, 5.589, 10.708], [5.63, 0.485, 12.26], [1.708, 10.411, 6.591], [7.702, 8.119, 7.526], [9.097, 1.572, 5.218], [3.256, 6.631, 12.172], [4.574, 7.435, 12.734], [4.488, 10.1, 8.188], [6.295, 1.896, 7.331], [3.247, 7.589, 8.444], [0.316, 5.666, 15.939], [5.653, 8.899, 6.014], [4.717, 10.113, 6.579], [10.487, 3.394, 6.521], [3.085, 3.622, 10.933], [4.76, 8.492, 13.981], [5.039, 9.965, 13.406], [4.644, 5.666, 23.488], [3.556, 2.431, 18.811], [5.087, 5.433, 17.868], [6.082, 9.169, 21.962], [10.425, 2.324, 17.999], [6.154, 5.292, 19.576], [0.9, 0.514, 17.873], [7.515, 0.612, 19.473], [2.607, 7.294, 19.385], [9.041, 1.616, 16.572], [3.803, 0.185, 17.82], [9.119, 7.48, 17.317], [2.202, 5.668, 23.437], [0.832, 2.168, 21.956], [9.894, 9.168, 23.488], [4.968, 0.419, 21.67], [5.999, 7.737, 14.708], [4.71, 1.995, 17.203], [8.715, 10.123, 18.07], [10.216, 7.418, 21.674], [7.732, 3.256, 15.937], [4.969, 7.417, 21.675], [0.522, 7.41, 14.093], [10.218, 3.919, 21.672], [-0.016, 9.078, 17.887], [2.202, 2.169, 23.43], [6.322, 9.392, 19.804], [8.748, 3.917, 23.065], [6.085, 2.168, 21.966], [7.629, 3.954, 19.32], [9.894, 5.668, 23.488], [5.104, 9.232, 18.275], [0.949, 9.269, 19.728], [4.968, 3.917, 21.674], [2.243, 0.416, 21.474], [4.373, 7.376, 17.886], [0.833, 5.669, 21.962], [2.202, 9.172, 23.435], [3.496, 3.916, 23.062], [7.453, 2.171, 23.444], [7.496, 3.914, 21.481], [6.393, 2.22, 19.909], [2.345, 3.923, 19.439], [10.27, 5.734, 18.081], [7.495, 0.423, 21.481], [8.905, 2.173, 19.281], [7.495, 7.418, 21.48], [4.643, 9.167, 23.486], [3.496, 0.416, 23.06], [8.982, 5.379, 19.48], [6.082, 5.667, 21.964], [3.576, 5.481, 19.291], [3.497, 7.416, 23.063], [7.452, 9.171, 23.435], [3.512, 9.107, 19.642], [2.246, 3.92, 21.476], [6.701, 9.007, 16.747], [8.747, 7.417, 23.064], [9.896, 2.167, 23.485], [10.216, 0.417, 21.67], [7.431, 7.948, 11.992], [1.059, 4.019, 17.881], [4.643, 2.165, 23.488], [1.129, 2.168, 19.802], [8.996, 4.021, 17.332], [2.375, 0.376, 19.306], [7.453, 5.669, 23.437], [6.253, 0.666, 17.853], [10.114, 4.829, 13.692], [2.245, 7.418, 21.48], [0.833, 9.168, 21.96], [8.748, 0.418, 23.064], [1.345, 0.428, 14.156], [5.01, 1.95, 12.57], [3.592, 1.431, 15.643], [7.571, 7.43, 16.185], [8.834, 10.219, 15.02], [6.634, 1.566, 15.638], [1.177, 7.361, 17.991], [1.114, 5.68, 19.838], [2.606, 2.906, 13.826], [4.015, 3.51, 12.493], [3.847, 4.296, 16.63], [6.304, 3.512, 17.474], [1.514, 8.902, 14.493], [9.992, 1.142, 14.953], [0.829, 9.176, 16.051], [10.355, 6.368, 11.453], [3.301, 8.554, 14.751], [9.14, 2.537, 14.303], [8.288, 9.385, 11.599], [7.602, 0.155, 16.403], [8.535, 6.756, 14.674], [6.668, 6.251, 13.126], [2.159, 4.59, 15.214]]}, "notes_on_the_results": {"known_limit": "Where our DFT code holds a lanthanide's 4f shell in the core, it uses pslibrary's PAW files with an added f projector. That projector was set by agreement with VASP, so a repeat in VASP isn't wholly independent. "}, "run_times": ["melt and quench of 2 cells with the learned potential PET-MAD, 64 runs (167 atoms): 1,998 to 6,622 s each on 4 vCPUs (AMD EPYC, Intel Xeon).", "r²SCAN relaxation in our DFT code, 128 runs (167 atoms): 124 to 1,223 s each on 16 vCPUs (AMD EPYC, Intel Xeon).", "HSE06 single point in our DFT code, 4 runs (167 atoms): 518 to 1,206 s each on 16 vCPUs (AMD EPYC, Intel Xeon)."]}